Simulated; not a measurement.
{"material": "amorphous TiO₂", "defect": "O vacancy", "method": "These results are calculated by density functional theory, in the hybrid HSE06 unless a key names another functional. The film is modelled by 6 periodic cells, with no surface, which were chosen from 8 for a low energy and a wide gap. First the learned potential PET-MAD-S 1.6 quenched them from the melt at about 50 K/ps, with springs to keep hot anions from pairing. r²SCAN then aged each by keeping whichever of over 100 local disturbances lowered it, and r²SCAN+rVV10 relaxed it to zero stress. Plain r²SCAN then relaxed its atoms once more. Each site is a random O atom of a cell. The film only relaxes about the defect, and isn't melted or annealed with it. The search can move the defect by a bond or more, and to another place at each charge. Our plane-wave PAW DFT code relaxed each charge at fixed volume and spin, first in r²SCAN (500 eV) from distorted starts and from the neighbouring charges' structures, and then in HSE06 (450 eV) from the best of those, at Γ. Spin–orbit coupling and zero-point motion are left out. Charged cells have Kumagai and Oba's correction, and vertical levels that of Gake et al., both in our own code, with the film's dielectric constants from perturbation theory in r²SCAN, at Γ in one to three of its cells. A carrier that is trapped away from the defect gets a point charge of its own, even in a neutral cell. Where such a neutral has one pair and no spin, the defect's point charge is shifted by the dipole of the ions' moves. With a distant carrier the correction is rough, and can be off by more than the error stated below.", "known_error": "In our tests, mostly on vacancies, H and main-group guests in oxides and nitrides, a site's thermodynamic level in HSE06 moved by 0.05 eV in VASP at the same structures (root mean square), by 0.2 in a cell four times as large, and by 0.2 with 60% more starts, which moved a mean of six sites by 0.1. Most hardly moved, and a few by 1 eV or more. Those starts moved HSE06's vertical levels by 0.4 eV, and formation energies in both HSE06 and r²SCAN by 0.2, apart from two sites in Si₃N₄. Where we compared them, HSE06's gaps of such cells lay from about 1.5 eV under measured ones (SiO₂ and AlN) to about 1 over (Nb₂O₅), so whether a level near an edge is in a real film's gap isn't settled.", "check_against_measurements": "In HSE06, eleven vertical levels in amorphous oxides were 0.9 eV from measured absorption, photoemission and detrapping energies (root mean square), which misses our bar of 0.6, though an absorption also has the attraction that these leave out. The error in a change was 1.2 eV, against 2.1 for predicting none. HSE06's thermodynamic levels in two silicate glasses failed against redox potentials in melts: under 80% of pairs were in order, and changes were worse than predicting none. A melt compensates each charge and these cells don't, and the errors follow the defect's charge, by about 1 eV for each unit.", "definitions": "A level is the Fermi level at which two relaxed charges are equal in energy, whatever barrier lies between them. A vertical level keeps the atoms of its first charge, and has no attraction between electron and hole. Each method's edges are its own highest filled and lowest empty levels of the same cell with nothing added. They can be tail states, and they and the film's own traps can lie on the miscoordinated atoms that a fast quench leaves. U is the level at which a charge gains an electron less that at which it loses one. It is given only at sites where every carrier is on or beside the defect, so its mean needn't be the difference of the mean levels. A carrier counts as spread if under about half of it lies in a sphere of 15 atoms' volume. So small a cell can't hold a shallow, hydrogen-like state. A state with no unpaired electron is spin-restricted. Each method has its own state of each charge, which is the lowest that it found before any correction, except that one with a spread carrier has to be 0.7 eV lower to count, and one with a carrier trapped elsewhere 0.5 eV. Charges that weren't tried can be lower, as the film itself can trap further carriers. A bond is any contact within 0.45 Å of the covalent radii's sum that no third atom bridges at over 80°. But two cations, or two anions, that have two N or O neighbours in common count as bonded only if they share a filled orbital near the gap. Formation energies have the Fermi level at the method's own valence edge, and exchange atoms with O₂ molecules. They leave out what the glass itself gained, where undoing the defect shows a gain. That as first relaxed is of the vacancy where it was made, with no search.", "charges_tried": ["+2", "+1", "0", "−1", "−2"], "sites": 12, "levels": [{"charges": "+2/+1", "above_valence_edge_in_hse06_ev": null, "below_conduction_edge_in_hse06_ev": null, "above_valence_edge_by_site_in_hse06_ev": [3.48, 3.82, 3.3, 3.24, 3.34, 3.29, null, 3.87, null, 3.66, null, 3.43], "above_valence_edge_where_all_carriers_are_on_or_beside_the_defect_in_hse06_ev": null, "above_valence_edge_in_r2scan_ev": null, "notes_on_hse06": ["At 3 of the 12 sites there is no value, as our model of point charges can't reliably place the carriers of charge +1.", "At 1 of the 12 sites a carrier lies mainly on the film's atoms beyond the defect's first neighbours at charge +1, in a trap that the film has anyway or that the defect made, or the defect has moved."]}, {"charges": "+1/0", "above_valence_edge_in_hse06_ev": null, "below_conduction_edge_in_hse06_ev": null, "above_valence_edge_by_site_in_hse06_ev": [3.58, 3.29, 3.83, 3.5, 3.66, 3.42, null, 3.32, null, 3.67, null, 3.7], "above_valence_edge_where_all_carriers_are_on_or_beside_the_defect_in_hse06_ev": null, "above_valence_edge_in_r2scan_ev": null, "notes_on_hse06": ["At 4 of the 12 sites a carrier lies mainly on the film's atoms beyond the defect's first neighbours at charge 0, in a trap that the film has anyway or that the defect made, or the defect has moved.", "At 2 of the 12 sites there is no value, as our model of point charges can't reliably place the carriers of charge +1 and 0.", "At 1 of the 12 sites a carrier lies mainly on the film's atoms beyond the defect's first neighbours at charge +1 and 0, in a trap that the film has anyway or that the defect made, or the defect has moved.", "At 1 of the 12 sites neither charge is the lowest anywhere in the gap.", "At 1 of the 12 sites there is no value, as our model of point charges can't reliably place the carriers of charge +1."]}, {"charges": "0/−1", "above_valence_edge_in_hse06_ev": null, "below_conduction_edge_in_hse06_ev": null, "above_valence_edge_by_site_in_hse06_ev": [3.6, 3.67, 3.7, 3.58, null, 3.43, null, 3.56, null, 3.83, 3.65, 3.91], "above_valence_edge_where_all_carriers_are_on_or_beside_the_defect_in_hse06_ev": null, "above_valence_edge_in_r2scan_ev": null, "notes_on_hse06": ["At 6 of the 12 sites a carrier lies mainly on the film's atoms beyond the defect's first neighbours at charge 0 and −1, in a trap that the film has anyway or that the defect made, or the defect has moved.", "At 2 of the 12 sites neither charge is the lowest anywhere in the gap.", "At 2 of the 12 sites a carrier lies mainly on the film's atoms beyond the defect's first neighbours at charge −1, in a trap that the film has anyway or that the defect made, or the defect has moved.", "At 2 of the 12 sites there is no value, as our model of point charges can't reliably place the carriers of charge 0.", "At 1 of the 12 sites there is no value, as our model of point charges can't reliably place the carriers of charge −1."]}, {"charges": "−1/−2", "above_valence_edge_in_hse06_ev": null, "below_conduction_edge_in_hse06_ev": null, "above_valence_edge_by_site_in_hse06_ev": [3.83, 3.7, 3.69, 3.88, null, 3.73, 3.78, 3.71, 3.84, null, 3.78, 3.37], "above_valence_edge_in_r2scan_ev": null, "notes_on_hse06": ["At 9 of the 12 sites a carrier lies mainly on the film's atoms beyond the defect's first neighbours at charge −1 and −2, in a trap that the film has anyway or that the defect made, or the defect has moved.", "At 1 of the 12 sites there is no value, as our model of point charges can't reliably place the carriers of charge −1.", "At 1 of the 12 sites there is no value, as our model of point charges can't reliably place the carriers of charge −2.", "At 1 of the 12 sites a carrier lies mainly on the film's atoms beyond the defect's first neighbours at charge −2, in a trap that the film has anyway or that the defect made, or the defect has moved."]}, {"charges": "+2/0", "above_valence_edge_in_hse06_ev": null, "below_conduction_edge_in_hse06_ev": null, "above_valence_edge_by_site_in_hse06_ev": [3.53, 3.55, 3.57, 3.37, 3.5, 3.36, null, 3.59, null, 3.67, 3.6, 3.57], "above_valence_edge_where_all_carriers_are_on_or_beside_the_defect_in_hse06_ev": null, "above_valence_edge_in_r2scan_ev": {"mean": 2.85, "standard_deviation": 0.07, "sites": 12}, "notes_on_hse06": ["At 6 of the 12 sites a carrier lies mainly on the film's atoms beyond the defect's first neighbours at charge 0, in a trap that the film has anyway or that the defect made, or the defect has moved.", "At 2 of the 12 sites there is no value, as our model of point charges can't reliably place the carriers of charge 0."]}, {"charges": "+1/−1", "above_valence_edge_in_hse06_ev": null, "below_conduction_edge_in_hse06_ev": null, "above_valence_edge_by_site_in_hse06_ev": [3.59, 3.48, 3.77, 3.54, null, 3.42, null, 3.44, null, 3.75, null, 3.8], "above_valence_edge_where_all_carriers_are_on_or_beside_the_defect_in_hse06_ev": null, "above_valence_edge_in_r2scan_ev": null, "notes_on_hse06": ["At 6 of the 12 sites a carrier lies mainly on the film's atoms beyond the defect's first neighbours at charge −1, in a trap that the film has anyway or that the defect made, or the defect has moved.", "At 3 of the 12 sites there is no value, as our model of point charges can't reliably place the carriers of charge +1.", "At 1 of the 12 sites a carrier lies mainly on the film's atoms beyond the defect's first neighbours at charge +1 and −1, in a trap that the film has anyway or that the defect made, or the defect has moved.", "At 1 of the 12 sites there is no value, as our model of point charges can't reliably place the carriers of charge −1."]}, {"charges": "0/−2", "above_valence_edge_in_hse06_ev": null, "below_conduction_edge_in_hse06_ev": null, "above_valence_edge_by_site_in_hse06_ev": [3.72, 3.68, 3.7, 3.73, 3.62, 3.58, null, 3.64, null, null, 3.71, 3.64], "above_valence_edge_in_r2scan_ev": null, "notes_on_hse06": ["At 5 of the 12 sites a carrier lies mainly on the film's atoms beyond the defect's first neighbours at charge 0 and −2, in a trap that the film has anyway or that the defect made, or the defect has moved.", "At 4 of the 12 sites a carrier lies mainly on the film's atoms beyond the defect's first neighbours at charge −2, in a trap that the film has anyway or that the defect made, or the defect has moved.", "At 2 of the 12 sites there is no value, as our model of point charges can't reliably place the carriers of charge 0.", "At 1 of the 12 sites there is no value, as our model of point charges can't reliably place the carriers of charge −2."]}, {"charges": "+2/−1", "above_valence_edge_in_hse06_ev": null, "below_conduction_edge_in_hse06_ev": null, "above_valence_edge_by_site_in_hse06_ev": [3.55, 3.59, 3.61, 3.44, null, 3.38, 3.6, 3.58, 3.54, 3.72, 3.62, 3.68], "above_valence_edge_where_all_carriers_are_on_or_beside_the_defect_in_hse06_ev": null, "above_valence_edge_in_r2scan_ev": null, "notes_on_hse06": ["At 10 of the 12 sites a carrier lies mainly on the film's atoms beyond the defect's first neighbours at charge −1, in a trap that the film has anyway or that the defect made, or the defect has moved.", "At 1 of the 12 sites there is no value, as our model of point charges can't reliably place the carriers of charge −1."]}, {"charges": "+1/−2", "above_valence_edge_in_hse06_ev": null, "below_conduction_edge_in_hse06_ev": null, "above_valence_edge_by_site_in_hse06_ev": [3.67, 3.55, 3.74, 3.65, 3.63, 3.53, null, 3.53, null, null, null, 3.66], "above_valence_edge_in_r2scan_ev": null, "notes_on_hse06": ["At 7 of the 12 sites a carrier lies mainly on the film's atoms beyond the defect's first neighbours at charge −2, in a trap that the film has anyway or that the defect made, or the defect has moved.", "At 3 of the 12 sites there is no value, as our model of point charges can't reliably place the carriers of charge +1.", "At 1 of the 12 sites a carrier lies mainly on the film's atoms beyond the defect's first neighbours at charge +1 and −2, in a trap that the film has anyway or that the defect made, or the defect has moved.", "At 1 of the 12 sites there is no value, as our model of point charges can't reliably place the carriers of charge −2."]}], "vertical_levels": [{"from_charge": "+2", "to_charge": "+1", "above_valence_edge_in_hse06_ev": {"mean": 4.21, "sites": 1}, "below_conduction_edge_in_hse06_ev": {"mean": 0.06, "sites": 1}, "above_valence_edge_by_site_in_hse06_ev": [null, null, 4.21, null, null, null, null, null, null, null, null, null], "notes_on_hse06": ["At 11 of the 12 sites there is no value, as a carrier lay away from the defect, the orbital nearest the gap wasn't the defect's, the changed state wasn't found on it, a calculation failed, or a relaxed state is in doubt. Any mean leaves such sites out."]}, {"from_charge": "+1", "to_charge": "+2", "above_valence_edge_in_hse06_ev": null, "below_conduction_edge_in_hse06_ev": null, "above_valence_edge_by_site_in_hse06_ev": [2.39, 2.5, 2.21, null, 2.2, 2.11, null, 2.8, null, 2.67, null, 2.29], "notes_on_hse06": ["At 4 of the 12 sites there is no value, as a carrier lay away from the defect, the orbital nearest the gap wasn't the defect's, the changed state wasn't found on it, a calculation failed, or a relaxed state is in doubt. Any mean leaves such sites out."]}, {"from_charge": "0", "to_charge": "+1", "above_valence_edge_in_hse06_ev": null, "below_conduction_edge_in_hse06_ev": null, "above_valence_edge_by_site_in_hse06_ev": [null, null, 2.8, null, 2.54, 2.28, null, null, null, null, null, 2.62], "notes_on_hse06": ["At 8 of the 12 sites there is no value, as a carrier lay away from the defect, the orbital nearest the gap wasn't the defect's, the changed state wasn't found on it, a calculation failed, or a relaxed state is in doubt. Any mean leaves such sites out."]}, {"from_charge": "−1", "to_charge": "0", "above_valence_edge_in_hse06_ev": {"mean": 2.96, "sites": 1}, "below_conduction_edge_in_hse06_ev": {"mean": 1.23, "sites": 1}, "above_valence_edge_by_site_in_hse06_ev": [null, null, null, null, null, null, null, null, null, null, null, 2.96], "notes_on_hse06": ["At 11 of the 12 sites there is no value, as a carrier lay away from the defect, the orbital nearest the gap wasn't the defect's, the changed state wasn't found on it, a calculation failed, or a relaxed state is in doubt. Any mean leaves such sites out."]}], "u_by_charge_in_hse06_ev": {"+1": null, "0": null}, "neutral_formation_energy_as_first_relaxed_in_hse06_ev": {"mean": 4.87, "standard_deviation": 0.76, "sites": 12}, "neutral_formation_energy_as_first_relaxed_in_r2scan_ev": {"mean": 4.88, "standard_deviation": 0.57, "sites": 12}, "states_in_hse06": [{"charge": "+2", "sites_where_it_is_the_lowest_of_the_charges_tried_somewhere_in_the_gap": 7, "sites_where_the_lowest_charge_is_unknown_as_one_has_no_energy": 5, "sites_by_unpaired_electrons": {"0": 12}, "formation_energy_in_hse06_ev": {"mean": -3.47, "standard_deviation": 0.57, "sites": 12}, "formation_energy_in_r2scan_ev": {"mean": -1.63, "standard_deviation": 0.58, "sites": 12}}, {"charge": "+1", "sites_by_where_its_carriers_lie": {"on or beside the defect": 8, "bound, but perhaps away from the defect": 3, "some trapped elsewhere in the film": 1}, "sites_where_it_is_the_lowest_of_the_charges_tried_somewhere_in_the_gap": 5, "sites_where_the_lowest_charge_is_unknown_as_one_has_no_energy": 5, "sites_by_unpaired_electrons": {"1": 12}, "sites_by_element_with_most_spin": {"Ti": 12}, "formation_energy_in_hse06_ev": null, "formation_energy_in_r2scan_ev": null}, {"charge": "0", "sites_by_where_its_carriers_lie": {"some trapped elsewhere in the film": 6, "on or beside the defect": 4, "bound, but perhaps away from the defect": 2}, "sites_where_it_is_the_lowest_of_the_charges_tried_somewhere_in_the_gap": 4, "sites_where_the_lowest_charge_is_unknown_as_one_has_no_energy": 5, "sites_by_unpaired_electrons": {"2": 12}, "sites_by_element_with_most_spin": {"Ti": 12}, "formation_energy_in_hse06_ev": null, "formation_energy_in_r2scan_ev": {"mean": 4.07, "standard_deviation": 0.58, "sites": 12}}, {"charge": "−1", "sites_by_where_its_carriers_lie": {"some trapped elsewhere in the film": 10, "bound, but perhaps away from the defect": 1, "on or beside the defect": 1}, "sites_where_it_is_the_lowest_of_the_charges_tried_somewhere_in_the_gap": 5, "sites_where_the_lowest_charge_is_unknown_as_one_has_no_energy": 5, "sites_by_unpaired_electrons": {"1": 6, "3": 6}, "sites_by_element_with_most_spin": {"Ti": 12}, "formation_energy_in_hse06_ev": null, "formation_energy_in_r2scan_ev": null}, {"charge": "−2", "sites_by_where_its_carriers_lie": {"some trapped elsewhere in the film": 12}, "sites_where_it_is_the_lowest_of_the_charges_tried_somewhere_in_the_gap": 7, "sites_where_the_lowest_charge_is_unknown_as_one_has_no_energy": 5, "sites_by_unpaired_electrons": {"4": 9, "2": 3}, "sites_by_element_with_most_spin": {"Ti": 12}, "formation_energy_in_hse06_ev": null, "formation_energy_in_r2scan_ev": null}], "film": {"cells": 6, "atoms_in_a_cell": {"O": 72, "Ti": 36}, "atoms_of_all_its_cells_by_number_of_bonds_in_r2scan": {"O": {"2": 92, "3": 292, "4": 48}, "Ti": {"4": 3, "5": 57, "6": 137, "7": 19}}, "density_in_r2scan_rvv10_g_per_cm3": 3.85, "static_dielectric_constant_in_r2scan": 33.0, "electronic_dielectric_constant_in_r2scan": 5.6, "gap_in_hse06_ev": 4.24, "gap_in_r2scan_ev": 2.98, "cells_found_to_trap_one_hole_stably_with_nothing_added_in_hse06": "6 of 6", "level_of_that_hole_above_valence_edge_in_hse06_ev": {"mean": 1.12, "standard_deviation": 0.08, "sites": 6}, "cells_found_to_trap_one_electron_stably_with_nothing_added_in_hse06": "6 of 6", "level_of_that_electron_above_valence_edge_in_hse06_ev": {"mean": 3.54, "standard_deviation": 0.08, "sites": 6}}, "run_times": ["a batch of r²SCAN relaxations in our DFT code, 328 runs (107 to 108 atoms): 12 to 1,554 s each on 16 vCPUs (AMD EPYC, Intel Xeon).", "a batch of HSE06 relaxations in our DFT code, 114 runs (2 to 108 atoms): 22 to 4,450 s each on 16 vCPUs (AMD EPYC, Intel Xeon).", "a batch of HSE06 single points in our DFT code, 12 runs (107 atoms): 30 to 551 s each on 16 vCPUs (AMD EPYC).", "a further r²SCAN relaxation in our DFT code, 70 runs (107 atoms): 16 to 287 s each on 16 vCPUs (AMD EPYC, Intel Xeon).", "a further HSE06 relaxation in our DFT code, 38 runs (107 atoms): 53 to 1,459 s each on 16 vCPUs (AMD EPYC, Intel Xeon).", "a further HSE06 relaxation in our DFT code, 10 runs (107 atoms): 274 to 1,362 s each on 8 vCPUs (Intel Xeon).", "a further HSE06 single point in our DFT code, 2 runs (107 atoms): 81 to 86 s each on 16 vCPUs (AMD EPYC, Intel Xeon).", "a further r²SCAN relaxation in our DFT code: 131 s on 8 vCPUs (Intel Xeon).", "a further r²SCAN relaxation in our DFT code, 2 runs (107 atoms): 144 to 266 s each on 5 vCPUs (Intel Xeon).", "a further r²SCAN relaxation in our DFT code (107 atoms): 173 s on 6 vCPUs (Intel Xeon).", "a further r²SCAN relaxation in our DFT code, 9 runs (107 atoms): 139 to 485 s each on 4 vCPUs (Intel Xeon)."]}